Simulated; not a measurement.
{"formula": "CuRe2O8", "space_group": "P-1", "property": "band gap", "method": {"name": "HSE06, without phonons or spin–orbit coupling, but for the values that name the coupling", "program": "dft", "known_error": "In our tests on nine magnetic oxides of copper, HSE06's gap was always wider than the measured one, by 1.4 eV on average."}, "notes": ["The least direct gap is taken within one spin.", "HSE06's band edges were sought on its k-mesh, at points where the ground state's bands lie at or near their edges, and where its own levels pointed to a narrower gap. So a place that symmetry doesn't fix is usually taken from those bands, and is only rough.", "Excitations within a partly filled d shell can absorb light far below this gap.", "That is with the moments along c, and is only an estimate, since a magnet's band edges may be other states in the two methods.", "Coordinates of k are in the reciprocal axes of the conventional cell.", "The remaining notes are on the crystal's structure and ground state.", "r²SCAN+rVV10 can choose the wrong magnetic order, or give one to a crystal that really has none."], "caution": "The crystal's structure or ground state is in some doubt; see the notes after the results.", "structure": {"cell": {"a": 5.15, "b": 5.206, "c": 6.944, "alpha": 91.59, "beta": 92.23, "gamma": 116.89}, "sites": [["Cu", "1a", 0, 0, 0], ["Re", "2i", 0.3341, 0.6723, 0.744], ["O", "2i", 0.0458, 0.7186, 0.8368], ["O", "2i", 0.3032, 0.3443, 0.8105], ["O", "2i", 0.3161, 0.676, 0.4989], ["O", "2i", 0.3325, 0.0504, 0.165]], "relaxed_in": "r²SCAN+rVV10", "starting_structure": "a calculated one, made by putting other elements into a structure from the Materials Project or the Crystallography Open Database and relaxing it with the learned potential PET-OMat"}, "values": {"band_gap_eV": 3.7, "gap_type": "indirect, but nearly direct", "valence_top_at": "zone-boundary point k = (0, 0.5, −0.5)", "conduction_bottom_at": "near k = (0.08, 0.16, −0.04)", "least_direct_gap_eV": 3.73, "least_direct_gap_at": "zone-boundary point k = (0, 0.5, −0.5)", "band_gap_with_spin_orbit_eV": 3.69, "sizes_of_the_largest_moments_within_atomic_spheres_μB": {"Cu": 0.79}}, "ground_state": {"method": "r²SCAN+rVV10", "program": "dft", "energy_above_hull_meV_per_atom": 0, "band_gap_eV": 1.08, "band_gap_with_spin_orbit_eV": 1.07, "magnetic_order": "ferromagnetic", "kind_of_order_is_decided_in_this_method": false}, "notes_on_the_results": {"notes": ["Both edges belong to the minority spin.", "The gap with spin–orbit coupling is HSE06's, less the 0.01 eV that the coupling takes from the gap in r²SCAN+rVV10 on this structure.", "The remaining notes are on the crystal's structure and ground state.", "The crystal's relaxation began in space group P-3 with 11 atoms in the primitive cell, and didn't keep that symmetry.", "The magnetic order is undecided, since the lowest states are too close to rank with confidence."]}, "run_times": {"this_property": ["HSE06 single point with band energies (11 atoms, 48 k-points, bands at 5 k-points, spin-polarised): 22 s on 16 vCPUs (AMD EPYC)."]}}